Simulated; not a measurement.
{"formula": "Sc8CoAg2", "space_group": "C2/m", "property": "orbital make-up of the electronic states", "method": {"name": "r²SCAN, with Löwdin's projections of the states", "program": "our DFT code", "known_error": "In our tests on 61 crystals, our DFT code and VASP agreed within 0.05 eV on a centre and 1 point on a share nine times in ten, but another choice of orbitals often changes a share by 10 to 60% of itself, and typically moves a centre by 0.1 eV, or by 0.3 for an early metal's d and 0.7 for a metal's p."}, "notes": ["Our DFT code projects the states on free atoms' orbitals, made orthogonal by Löwdin's method, and our own script averages over energy, so counts and shares are approximate.", "A shell's centre is the mean energy of the middle 80% of its filled states, over all its element's atoms, and its marks are the means around their 10% and 90% points. Its count includes its share of the bonds, so a formally empty shell has one too.", "Energies are from the Fermi level, and states are counted down to −12 eV, or −17 for Sc 3d. A shell may have gaps between its marks, so its centre is a mean and needn't be a level. Weight in a distant band can pull a mark far out, and the centre too.", "Densities of states are of both spins, and are converged to about 5%, except beside narrow peaks and in dips. Those at the Fermi level are averaged over about 0.1 eV, so beside a steep edge they take in its tail.", "The rest of the states lies in shells that aren't named, such as most elements' outer s, or in no orbital, as between the atoms. Most metals' empty p shells aren't projected on, so their neighbours' counts and shares take in part of that weight.", "The d shell of Sc is wide enough to take in part of the neighbours' states, so its weight in the filled states and at the Fermi level can be too high.", "The remaining notes are on the crystal's structure and ground state.", "r²SCAN puts the magnetic metals Cr, Fe and Co too low in energy beside many of their compounds, so one that has been made can seem unstable, most of all where that element is among its competing phases.", "r²SCAN can give a metal moments that are too large, or that the real one lacks, and can choose the wrong order."], "caution": "The crystal's structure or ground state is in some doubt; see the notes after the results.", "values": {"filled_shells": {"Sc 3d": {"electrons_per_atom": 1.9, "centre_eV": -1.2, "lower_mark_eV": -3.5, "upper_mark_eV": -0.3}, "Co 3d": {"electrons_per_atom": 7.9, "centre_eV": -2.09, "lower_mark_eV": -2.9, "upper_mark_eV": -1.2}, "Ag 4d": {"electrons_per_atom": 9.7, "centre_eV": -5.44, "lower_mark_eV": -5.6, "upper_mark_eV": -5.3}}, "states_at_the_fermi_level_per_eV_per_atom": 0.59, "mean_states_per_eV_per_atom_in_ranges_from_the_fermi_level": {"−1.5 to 0 eV": 0.91, "−0.3 to 0 eV": 0.75, "0 to 0.3 eV": 0.66, "0 to 1.5 eV": 1.37}, "shares_at_the_fermi_level_percent": {"Sc 3d": 75, "Co 3d": 4, "Ag 4d": 1, "the rest": 19}, "states_at_the_fermi_level_per_eV_per_atom_of_its_element": {"Sc 3d": 0.61, "Co 3d": 0.29, "Ag 4d": 0.047}}, "structure": {"cell": {"a": 15.973, "b": 4.872, "c": 6.363, "beta": 109.09}, "sites": [["Sc", "4i", 0.0934, 0, 0.4301], ["Sc", "4i", 0.1585, 0, 0.9606], ["Sc", "4i", 0.3037, 0, 0.7091], ["Sc", "4i", 0.4748, 0, 0.2078], ["Co", "2a", 0, 0, 0], ["Ag", "4i", 0.3174, 0, 0.2961]], "relaxed_in": "r²SCAN", "starting_structure": "a calculated one from the Alexandria database"}, "ground_state": {"method": "r²SCAN", "program": "our DFT code", "energy_above_hull_meV_per_atom": 17, "magnetic_order": "ferromagnetic", "kind_of_order_is_decided_in_this_method": false}, "notes_on_the_results": {"notes": ["Within 1.5 eV of the Fermi level the density of states, per eV and atom and averaged over about 0.1 eV, is highest (1.95) at +1.20 eV. Within 1.5 eV of the Fermi level it is lowest (0.59) at the Fermi level.", "The remaining notes are on the crystal's structure and ground state.", "The magnetic order is undecided, since the lowest states are too close to rank with confidence."]}, "run_times": {"this_property": ["Our DFT code, r²SCAN single point with density of states (11 atoms, 384 k-points, 2,156-point k-mesh for the density of states, spin-polarised): 7.9 min on 16 vCPUs (Intel Xeon)."]}}